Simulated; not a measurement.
{"formula": "Ba2Pd6GaSb", "space_group": "R-3m", "property": "Mössbauer parameters", "of": {"nucleus": "121Sb"}, "method": {"name": "r²SCAN", "program": "dft", "known_error": "In our tests its isomer shifts missed 16 measured ones by 0.5 mm/s on average, and its quadrupole couplings missed 83 measured ones of various elements, three of them Sb's, by 10% in the median."}, "notes": ["The parameters are for atoms at rest. Velocities are for the γ ray of 37.13 keV. The coupling is eQVzz, for the ground level's tabulated quadrupole moment Q of −543 mb (Stone, IAEA, INDC(NDS)-0833, 2021).", "The isomer shift is against InSb, from the density at the nucleus by a straight line that is fitted to the measured shifts of 16 sites. In our tests that line put InSb itself at +0.47 mm/s, and not at zero. How well it ranks similar crystals hasn't been tested.", "Spin–orbit coupling is left out, which can move the gradients at and beside Sb. In our tests it moved some heavy elements' by next to nothing, and Bi's in Bi₂Se₃ by over half."], "structure": {"cell": {"a": 6.884, "c": 17.133}, "sites": [["Ba", "6c", 0, 0, 0.2796], ["Pd", "18h", 0.1313, 0.8687, 0.1137], ["Ga", "3a", 0, 0, 0], ["Sb", "3b", 0, 0, 0.5]], "relaxed_in": "r²SCAN", "starting_structure": "a calculated one from the Alexandria database"}, "values": {"sites": {"Sb": {"isomer_shift_mm_per_s": 2.71, "quadrupole_coupling_mm_per_s": -2.54, "Vzz_1e21_V_per_m2": 5.8, "asymmetry": 0, "Vzz_axis": "along c"}}}, "ground_state": {"method": "r²SCAN", "program": "dft", "energy_above_hull_meV_per_atom": 64, "magnetic_order": "none"}, "notes_on_the_results": {"notes": ["By Löwdin's projections, Sb's valence shell holds 1.44 s and 3.66 p electrons, of which the p orbital along the axis of Vzz holds 1.24 electrons, and the two across it 1.21 each on average. These counts move charge from anions to cations, so they compare only between sites with like neighbours, and to about 0.03 electron. In our tests an imbalance of under 0.2 electron followed the gradient poorly. In a few test crystals an s electron was worth about −19 mm/s of shift, and a p electron +1."]}, "run_times": {"this_property": ["r²SCAN single point with electric field gradients, 2 runs (10 atoms): 10 s (1,024 k-points) and 24 s (12×12×12 k-mesh) on 16 vCPUs.", "r²SCAN single point (10 atoms, 7×7×7 k-mesh): 45 s on 4 vCPUs (Intel Xeon).", "Together these used 12 vCPU-minutes."]}}